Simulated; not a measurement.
{"formula": "CuCrSe2", "space_group": "R3m", "property": "Bader charges", "method": {"name": "r²SCAN, with Bader's analysis of the density", "program": "our DFT code", "known_error": "In our tests on over 100 crystals, our DFT code's and VASP's mean charges of an element differed by 0.01 e in the median, and by about 0.3 e at most, in perchlorates, where our DFT code's match a calculation with all the electrons."}, "notes": ["Sites are numbered by element in the order of the structure's list, and are given only where an element's atoms differ by 0.05 e or more.", "A Bader charge is not an oxidation state: in a salt it's usually smaller, and in an alloy it also counts how the atoms share the space.", "Our own script averages the atoms' charges, and gives any maximum of the density on a bond between two like atoms of a non-metal or metalloid to those atoms.", "The remaining notes are on the crystal's structure and ground state.", "r²SCAN can choose the wrong magnetic order, or give one to a crystal that really has none."], "caution": "The crystal's structure or ground state is in some doubt; see the notes after the results.", "values": {"mean_charges_e": {"Cu": 0.44, "Cr": 1.24, "Se": -0.84}, "charges_of_unlike_sites_e": {"Se1": -0.87, "Se2": -0.81}, "mean_basin_volumes_Å3": {"Cu": 14.8, "Cr": 10.8, "Se": 25.4}}, "structure": {"cell": {"a": 3.725, "c": 19.067}, "sites": [["Cu", "3a", 0, 0, 0], ["Cr", "3a", 0, 0, 0.1434], ["Se", "3a", 0, 0, 0.397], ["Se", "3a", 0, 0, 0.8783]], "relaxed_in": "r²SCAN", "starting_structure": "a measured one from the Crystallography Open Database"}, "ground_state": {"method": "r²SCAN", "program": "our DFT code", "energy_above_hull_meV_per_atom": 37, "magnetic_order": "antiferromagnetic"}, "notes_on_the_results": {"notes": ["The remaining notes are on the crystal's structure and ground state.", "Learned potentials relaxed some other structures of this formula and put them higher, and DFT didn't calculate them, so one may still be lower.", "Without a U, the gap in r²SCAN of a compound with moments on an open d shell can be several times too narrow."]}, "run_times": {"this_property": ["Our DFT code, r²SCAN single point with Bader charges (8 atoms, 1,568 k-points, spin-polarised): 31 s on 16 vCPUs (AMD EPYC)."]}}